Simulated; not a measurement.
{"formula": "Cr2S3", "space_group": "P-1", "property": "magnetic ground state among collinear orders", "method": {"name": "r²SCAN", "program": "dft", "known_error": "On insulators without a U in our tests, it told rightly whether a magnet has a net moment or is an antiferromagnet in 124 of 135, missed measured ordered moments by 0.4 μB on average, and gave an order to 9 of 22 that really have none. Its competing phases and elements may have used any of our builds. Put on one zero, their energies agreed within 0.13 meV per atom in nine of ten, but about one magnetic run in fifty ended in another state."}, "notes": ["The moments are spins alone, and a site's is that within a sphere whose radius is about 0.4 of its atom's shortest bond.", "A label such as Cr1 counts that element's sites, in the structure's order."], "caution": "Some of these results are doubtful; see the notes after them.", "structure": {"cell": {"a": 6.533, "b": 6.896, "c": 8.126, "alpha": 90.56, "beta": 104.48, "gamma": 105}, "sites": [["Cr", "2i", -0.0022, 0.2568, 0.4774], ["Cr", "2i", 0.3149, 0.0678, 0.8399], ["Cr", "2i", 0.3231, 0.5933, 0.8255], ["Cr", "2i", 0.3281, 0.826, 0.3243], ["S", "2i", 0.0532, 0.7605, 0.8155], ["S", "2i", 0.0582, 0.2689, 0.7872], ["S", "2i", 0.2722, 0.57, 0.5233], ["S", "2i", 0.2756, 0.0652, 0.527], ["S", "2i", 0.3976, 0.0941, 0.1414], ["S", "2i", 0.4114, 0.6093, 0.1334]], "relaxed_in": "r²SCAN", "starting_structure": "a guess, made by putting other elements into another crystal's structure, and relaxing or resizing it with learned potentials"}, "values": {"magnetic_order": "antiferromagnetic", "kind_of_order_is_decided_in_this_method": true, "net_moment_μB_per_formula_unit": 0.0, "site_moments_μB": {"Cr1": [2.54, -2.54], "Cr2": [2.57, -2.57], "Cr3": [2.62, -2.62], "Cr4": [2.64, -2.64], "S1": [0.03, -0.03], "S2": [0.04, -0.04]}, "list_of_orders": [{"order": "the ground state's order (spins opposed in all of the Cr2–Cr4 pairs at 3.00 Å, all of the Cr1–Cr4 pairs at 3.03 Å, all of the Cr1–Cr3 pairs at 3.31 Å, all of the Cr1–Cr1 pairs at 3.42 Å, all of the Cr2–Cr4 pairs at 4.34 Å, none of the Cr3–Cr4 pairs at 4.36 Å, all at 4.39 Å and 2/3 at 4.46 Å)", "energy_meV_per_magnetic_atom": -3.4}, {"order": "spins opposed in all of the Cr2–Cr4 pairs at 3.00 Å, none of the Cr1–Cr4 pairs at 3.03 Å, all of the Cr1–Cr3 pairs at 3.31 Å, none of the Cr1–Cr1 pairs at 3.42 Å, none of the Cr2–Cr4 pairs at 4.34 Å, none of the Cr3–Cr4 pairs at 4.36 Å, all at 4.39 Å and 2/3 at 4.46 Å", "energy_meV_per_magnetic_atom": -2.1}, {"order": "spins opposed in all of the Cr2–Cr4 pairs at 3.00 Å, none of the Cr1–Cr4 pairs at 3.03 Å, all of the Cr1–Cr3 pairs at 3.31 Å, none of the Cr1–Cr1 pairs at 3.42 Å, none of the Cr2–Cr4 pairs at 4.34 Å, none of the Cr3–Cr4 pairs at 4.36 Å, all at 4.39 Å and 1/3 at 4.46 Å", "energy_meV_per_magnetic_atom": -2.0}, {"order": "parallel spins", "energy_meV_per_magnetic_atom": 0}]}, "ground_state": {"method": "r²SCAN", "program": "dft", "energy_above_hull_meV_per_atom": 16}, "notes_on_the_results": {"notes": ["By their coarse meshes of k-points, the list's energies can be several meV off.", "The crystal lies 16 meV per atom above another structure of this formula, a measured one (COD 9007441) in space group R-3.", "Spins are opposed in all of the Cr2–Cr4 pairs at 2.91 Å and in all of the Cr1–Cr4 pairs at 2.93 Å.", "This is the lowest state found from 54 collinear starts. The list's distances and energies, per Cr, are from rougher runs with fewer k-points, on the structure relaxed from parallel spins. With the two compared states relaxed and with the full k-points, this state lies 27 meV per Cr below parallel spins. The list leaves out further states, from −1.5 up.", "This order ends lower than in the list, after a relaxation that strains the crystal by up to 1.4% and shifts atoms by up to 0.11 Å.", "Without a U, the gap in r²SCAN of a compound with moments on an open d shell can be several times too narrow."]}}